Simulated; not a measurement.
{"formula": "Sc3RuAl2", "space_group": "P4/mmm", "property": "Bader charges", "method": {"name": "r²SCAN, with Bader's analysis of the density", "program": "our DFT code", "known_error": "In our tests on over 100 crystals, our DFT code's and VASP's mean charges of an element differed by 0.01 e in the median, and by about 0.3 e at most, in perchlorates, where our DFT code's match a calculation with all the electrons."}, "notes": ["Sites are numbered by element in the order of the structure's list, and are given only where an element's atoms differ by 0.05 e or more.", "A Bader charge is not an oxidation state: in a salt it's usually smaller, and in an alloy it also counts how the atoms share the space.", "Our own script averages the atoms' charges, and gives any maximum of the density on a bond between two like atoms of a non-metal or metalloid to those atoms.", "Electrons between the atoms, as in an electride, count as an atom's unless the density has a maximum there."], "values": {"mean_charges_e": {"Sc": 1.4, "Ru": -1.88, "Al": -1.16}, "charges_of_unlike_sites_e": {"Sc1": 1.31, "Sc2": 1.44}, "mean_basin_volumes_Å3": {"Sc": 11.5, "Ru": 25.2, "Al": 25.0}}, "structure": {"cell": {"a": 3.31, "c": 10.011}, "sites": [["Sc", "1a", 0, 0, 0], ["Sc", "2g", 0, 0, 0.3513], ["Ru", "1d", 0.5, 0.5, 0.5], ["Al", "2h", 0.5, 0.5, 0.1766]], "relaxed_in": "r²SCAN", "starting_structure": "a calculated one from the Alexandria database"}, "ground_state": {"method": "r²SCAN", "program": "our DFT code", "energy_above_hull_meV_per_atom": 0, "magnetic_order": "none"}, "run_times": {"this_property": ["Our DFT code, r²SCAN single point with Bader charges (6 atoms, 768 k-points): 14 s on 4 vCPUs (AMD EPYC)."]}}